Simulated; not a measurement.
{"formula": "MnFeAl", "space_group": "P4/nmm", "property": "magnetocrystalline anisotropy and orbital moments", "method": {"name": "r²SCAN with spin–orbit coupling, in the projected form, by second variation, summed by tetrahedra", "program": "dft", "known_error": "On 20 ferromagnetic metals in our tests, given their measured structures and orders, it had the measured easy direction for 16 and the anisotropy constant within a factor of two for 10, but another order can reverse its sign. r²SCAN has no unique form for spins that can tilt. On 60 random magnets with small cells, in the DFT code but with smearing, older PAW data and coarser k-meshes, the spin–orbit part in its multicollinear form, which we trust less, differed from the projected form's by a median of 21%, and had the other sign for 6. In the projected form, second variation came within 10% of self-consistent runs for 56 of the 58 of those that had both."}, "notes": ["These values belong to the calculated collinear order, which may well not be the real one, and another order would have others.", "In the calculated order, spins are parallel out to 2.45 Å, and opposed in all of the Mn–Mn pairs at 2.61 Å and in none of the Fe–Fe pairs at 3.01 Å. The real crystal's pattern can be another.", "The anisotropy is for 0 K, and includes the dipolar energy. We haven't tested the orbital moments against measurements.", "The remaining notes are on the crystal's structure and ground state.", "r²SCAN puts the magnetic metals Cr, Fe and Co too low in energy beside many of their compounds, so one that has been made can seem unstable, most of all where that element is among its competing phases.", "r²SCAN can give a metal moments that are too large, or that the real one lacks, and can choose the wrong order.", "r²SCAN's large moments on Mn made several metals' volumes over 5% too large in our tests."], "caution": "Some of these results are doubtful; see the notes after them.", "structure": {"origin_choice": 2, "cell": {"a": 3.005, "c": 8.894}, "sites": [["Mn", "2c", 0.25, 0.25, 0.0848], ["Fe", "2c", 0.25, 0.25, 0.4309], ["Al", "2c", 0.25, 0.25, 0.7292]], "relaxed_in": "r²SCAN", "starting_structure": "a calculated one from the Alexandria database"}, "values": {"anisotropy_constant_MJ_per_m3": -0.95, "anisotropy_energy_meV_per_magnetic_atom": -0.12, "easy_plane_at_right_angles_to": "c", "direction_is_clear_of_the_k_point_error": true, "orbital_moments_μB": {"spins along c": {"Mn": 0.009, "Fe": 0.056, "Al": -0.001}, "spins along a": {"Mn": 0.017, "Fe": 0.057, "Al": -0.002}}}, "ground_state": {"method": "r²SCAN", "program": "dft", "energy_above_hull_meV_per_atom": 45, "magnetic_order": "antiferromagnetic"}, "notes_on_the_results": {"notes": ["Spin–orbit coupling is added to the collinear state by second variation. In r²SCAN the spin moments within atomic spheres are Mn ±3.56, Fe ±2.60, Al ±0.11 μB. The magnetic atoms are taken to be those of Mn and Fe.", "The spins lie in the plane at right angles to c. Along c they cost 0.118 meV per magnetic atom more, so K = −0.95 MJ/m³, to within about 0.02 from the k-points and how they are summed.", "In meV per magnetic atom, the energy along a less that along c is made of −0.002 from spin–orbit coupling in second variation with smearing, −0.006 from removing the smearing and −0.111 from the dipolar fields between the atoms (without a sample's shape). Half the change in each element's spin–orbit energy is Mn −0.043, Fe +0.039, Al +0.001. That splits what two elements cause together equally between them, and would add up to the first part if second order were exact. The shares leave out what removing the smearing adds, so they are at best a rough guide to which element causes the anisotropy.", "Orbital moments are means over a site's atoms, projected on orthogonalised (Löwdin) atomic orbitals, in second variation, and positive where parallel to the atom's spin.", "The elements' parts nearly cancel, so second variation may be far off a self-consistent result.", "The dipolar part is summed over the spin density of the run without spin–orbit coupling. It leaves out each atom's field on itself, taking an atom to be all the points that lie nearest to it.", "In its projected form, r²SCAN sees the spin density only along the direction that is being tested, so a tilt of the spins away from that direction has no exchange field.", "By the DFT code's own check, second variation's spin–orbit part may be off even in sign, through terms of higher order in the coupling or too coarse a k-mesh.", "The finest k-mesh has 2,304 points. The directions' energies are summed on it by tetrahedra, which have no smearing but converge more slowly with the k-mesh. The density, the spin and orbital moments and the elements' shares have a Gaussian smearing of 0.1 eV. The PAW data and the cutoff, of 561 eV, are the defaults of the DFT code."]}, "run_times": {"this_property": ["r²SCAN single point (12 atoms, 288 k-points, spin-polarised): 46 s on 4 vCPUs (Intel Xeon).", "NumPy and SciPy, dipolar sum over the spin density: 13 s on 4 vCPUs (Intel Xeon).", "r²SCAN single point with force-theorem magnetic anisotropy, continued from the converged state (12 atoms, 288 k-points, 2,304-point k-mesh for the non-self-consistent bands, spin-polarised): 7.5 min on 4 vCPUs (Intel Xeon).", "Together these used 34 vCPU-minutes."]}}